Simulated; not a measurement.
{"formula": "MgNbRuIr", "space_group": "F-43m", "property": "orbital make-up of the electronic states", "method": {"name": "r²SCAN, with Löwdin's projections of the states", "program": "our DFT code", "known_error": "In our tests on 61 crystals, our DFT code and VASP agreed within 0.05 eV on a centre and 1 point on a share nine times in ten, but another choice of orbitals often changes a share by 10 to 60% of itself, and typically moves a centre by 0.1 eV, or by 0.3 for an early metal's d and 0.7 for a metal's p."}, "notes": ["Our DFT code projects the states on free atoms' orbitals, made orthogonal by Löwdin's method, and our own script averages over energy, so counts and shares are approximate.", "A shell's centre is the mean energy of the middle 80% of its filled states, over all its element's atoms, and its marks are the means around their 10% and 90% points. Its count includes its share of the bonds, so a formally empty shell has one too.", "Energies are from the Fermi level, and states are counted down to −12 eV, or −17 for Nb 4d. A shell may have gaps between its marks, so its centre is a mean and needn't be a level. Weight in a distant band can pull a mark far out, and the centre too.", "Densities of states are of both spins, and are converged to about 5%, except beside narrow peaks and in dips. Those at the Fermi level are averaged over about 0.1 eV, so beside a steep edge they take in its tail.", "The rest of the states lies in shells that aren't named, such as most elements' outer s, or in no orbital, as between the atoms. Most metals' empty p shells aren't projected on, so their neighbours' counts and shares take in part of that weight.", "These states are calculated without spin–orbit coupling, which would split Ir 5d."], "structure": {"cell": {"a": 6.244}, "sites": [["Mg", "4a", 0, 0, 0], ["Nb", "4b", 0.5, 0.5, 0.5], ["Ru", "4c", 0.25, 0.25, 0.25], ["Ir", "4d", 0.75, 0.75, 0.75]], "relaxed_in": "r²SCAN", "starting_structure": "a calculated one from the Open Quantum Materials Database"}, "values": {"filled_shells": {"Nb 4d": {"electrons_per_atom": 4.2, "centre_eV": -3.7, "lower_mark_eV": -5.6, "upper_mark_eV": -1.4}, "Ru 4d": {"electrons_per_atom": 7.5, "centre_eV": -2.86, "lower_mark_eV": -5.0, "upper_mark_eV": -1.5}, "Ir 5d": {"electrons_per_atom": 8.1, "centre_eV": -3.75, "lower_mark_eV": -5.2, "upper_mark_eV": -1.8}}, "states_at_the_fermi_level_per_eV_per_atom": 0.026, "mean_states_per_eV_per_atom_in_ranges_from_the_fermi_level": {"−1.5 to 0 eV": 0.38, "−0.3 to 0 eV": 0.016, "0 to 0.3 eV": 0.18, "0 to 1.5 eV": 0.87}, "shares_at_the_fermi_level_percent": {"Nb 4d": 42, "Ru 4d": 18, "Ir 5d": 13, "the rest": 27}, "states_at_the_fermi_level_per_eV_per_atom_of_its_element": {"Nb 4d": 0.044, "Ru 4d": 0.018, "Ir 5d": 0.014}}, "ground_state": {"method": "r²SCAN", "program": "our DFT code", "energy_above_hull_meV_per_atom": 0, "magnetic_order": "none"}, "notes_on_the_results": {"notes": ["Within 1.5 eV of the Fermi level the density of states, per eV and atom and averaged over about 0.1 eV, is highest (1.45) at +0.85 eV. Within 1.5 eV of the Fermi level it is lowest (0.015) at −0.10 eV.", "The remaining notes are on the crystal's structure and ground state.", "Spin–orbit coupling takes the ground state's density of states at the Fermi level from 0.03 to 0.00 per eV per atom."]}, "run_times": {"this_property": ["Our DFT code, r²SCAN single point with density of states (4 atoms, 10×10×10 k-mesh, 18×18×18 k-mesh for the density of states): 18 s on 4 vCPUs (AMD EPYC)."]}}